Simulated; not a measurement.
{"formula": "Zr3Ti3GeSi2", "space_group": "P-62m", "property": "electric field gradients and quadrupole couplings", "method": {"name": "r²SCAN", "program": "dft", "known_error": "In our tests on 74 crystals, 83 quadrupole couplings of various elements lay typically 10% from the measured ones, and within 25% four times in five, though small ones can be far off."}, "notes": ["The gradients are for atoms at rest. Vzz is the tensor's principal value of largest size. A coupling is the size of eQVzz/h, for the isotope's tabulated quadrupole moment Q (Stone, IAEA, INDC(NDS)-0833, 2021)."], "caution": "Some of these results are doubtful; see the notes after them.", "values": {"sites": {"Zr": {"Vzz_1e21_V_per_m2": 1.49, "asymmetry": 0.75, "isotope": "91Zr", "quadrupole_coupling_size_MHz": 6.34, "highest_NQR_line_MHz": 1.75}, "Ti": {"Vzz_1e21_V_per_m2": 1.95, "asymmetry": 0.77, "Vzz_axis": "along c", "isotope": "49Ti", "quadrupole_coupling_size_MHz": 11.6, "highest_NQR_line_MHz": 2.34}, "Ge": {"Vzz_1e21_V_per_m2": -3.09, "asymmetry": 0.0, "isotope": "73Ge", "quadrupole_coupling_size_MHz": 14.6, "highest_NQR_line_MHz": 2.44}, "Si": {"Vzz_1e21_V_per_m2": 1.8, "asymmetry": 0.0}}}, "structure": {"cell": {"a": 7.07, "c": 3.694}, "sites": [["Zr", "3f", 0.4081, 0, 0], ["Ti", "3g", 0.7467, 0, 0.5], ["Ge", "1a", 0, 0, 0], ["Si", "2d", "1/3", "2/3", 0.5]], "relaxed_in": "r²SCAN", "starting_structure": "a calculated one from the Open Quantum Materials Database"}, "ground_state": {"method": "r²SCAN", "program": "dft", "energy_above_hull_meV_per_atom": 26, "magnetic_order": "none"}, "notes_on_the_results": {"notes": ["At Zr, Ge and Si, a coarser mesh of k-points may change the gradient by up to a quarter, or by 0.04 × 10²¹ V/m² where it is small."]}, "run_times": {"this_property": ["r²SCAN single point with electric field gradients (9 atoms, 3,168 k-points): 22 s on 16 vCPUs (AMD EPYC).", "r²SCAN single point with electric field gradients (9 atoms, 1,377 k-points): 32 s on 4 vCPUs (AMD EPYC).", "Together these used 8.0 vCPU-minutes."]}}